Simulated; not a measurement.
{"formula": "Rb3AuSi4", "space_group": "Pmmn", "property": "Mössbauer parameters", "of": {"nucleus": "197Au"}, "method": {"name": "r²SCAN", "program": "dft", "known_error": "Those of linear gold(I) were 11 to 38% too small, and those of square-planar gold(III) up to 1.9 mm/s off, most of all where the measured one is near zero."}, "notes": ["Spin–orbit coupling is left out, which can move the gradients at and beside Au. In our tests it moved some heavy elements' by next to nothing, and Bi's in Bi₂Se₃ by over half.", "The line was fitted to shifts from −1.47 to +2.45 mm/s, so one outside that range may be further off.", "The remaining notes are on the crystal's structure and ground state.", "In an intermetallic compound, boride, carbide or silicide of a transition metal, the gap in r²SCAN can be too wide as well as too narrow."], "values": {"sites": {"Au": {"isomer_shift_mm_per_s": null, "quadrupole_splitting_mm_per_s": -5.28, "Vzz_1e21_V_per_m2": -49.7, "asymmetry": 0.11, "Vzz_axis": "along c"}}}, "structure": {"origin_choice": 2, "cell": {"a": 6.947, "b": 12.429, "c": 5.93}, "sites": [["Rb", "2a", 0.25, 0.25, 0.0691], ["Rb", "4e", 0.25, 0.0189, 0.6602], ["Au", "2b", 0.25, 0.75, 0.8066], ["Si", "4e", 0.25, 0.6468, 0.1723], ["Si", "4f", 0.5671, 0.25, 0.5623]], "relaxed_in": "r²SCAN", "starting_structure": "a calculated one, made by putting other elements into a structure from the Materials Project or the Crystallography Open Database and relaxing it with the learned potential PET-OMat"}, "ground_state": {"method": "r²SCAN", "program": "dft", "energy_above_hull_meV_per_atom": 0, "magnetic_order": "none"}, "notes_on_the_results": {"notes": ["The parameters are for atoms at rest. Velocities are for the γ ray of 77.3 keV. The splitting has the sign of eQVzz, for the ground level's tabulated quadrupole moment Q of +547 mb (Stone, IAEA, INDC(NDS)-0833, 2021).", "At Au the isomer shift comes out as +4.32 mm/s.", "By Löwdin's projections in the DFT code, Au's d orbitals hold 9.66 electrons, and dxy + dx²−y² − (dxz + dyz)/2 − dz² is +0.15, with z along the axis of Vzz. These counts move charge from anions to cations, so they compare only between sites with like neighbours, and to about 0.03 electron. A positive imbalance makes Vzz more positive, but uneven p orbitals, which aren't counted, often outweigh it.", "The isomer shift is against a source in Pt, from the density at the nucleus by a straight line that is fitted to the measured shifts of 12 sites. It misses those by nearly a fifth of their range, so the shift isn't given as a value."]}, "run_times": {"this_property": ["r²SCAN single point with electric field gradients (16 atoms, 80 k-points): 44 s on 4 vCPUs (Intel Xeon).", "r²SCAN single point (16 atoms, 80 k-points): 22 s on 4 vCPUs (Intel Xeon).", "Together these used 4.4 vCPU-minutes."]}}